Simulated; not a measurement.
{"formula": "Sr2GaAsSe5", "space_group": "Cmc2_1", "property": "relaxed structure and formation energy", "method": {"name": "r²SCAN+rVV10", "program": "dft"}, "notes": ["A learned potential took the relaxation's first steps, and DFT finished it. No distortion of lower symmetry was looked for, except any that an order of spins or orbitals brings, so the crystal may be unstable against one.", "The hull is built from a list of measured and predicted phases of these elements, in the same method. Most of those were relaxed by a learned potential and then loosely by DFT, which in a few left the potential's cell as it was.", "A label such as Sr1 counts that element's sites, in the structure's order.", "Our list of phases has no other structure of this formula, so none was compared.", "The gap in r²SCAN+rVV10 is typically 20 to 30% too narrow, by our tests."], "values": {"formation_energy_eV_per_atom": -1.298, "energy_above_hull_meV_per_atom": 16, "cohesive_energy_eV_per_atom": 3.91, "band_gap_eV": 1.34, "gap_is_direct": false, "least_direct_gap_eV": 1.72, "density_g_per_cm3": 5.15, "volume_Å3_per_atom": 25.59, "magnetic_order": "none", "dimensions_of_bonding": 3, "is_polar": true, "nearest_neighbours_Å": {"Ga–Se": 2.37, "As–Se": 2.44, "Sr–Se": 3.08}, "neighbours": {"Sr1 and Sr2": "8 Se at 3.08 to 3.54 Å", "Ga": "4 Se (1 at 2.37, 1 at 2.45 and 2 at 2.46 Å) [GaSe₄ tetrahedron, angles 99 to 114°]", "As": "5 Se (1 at 2.44, 2 at 2.67 and 2 at 2.83 Å) [AsSe₅ square pyramid]", "Se1": "2 Ga at 2.46 Å (110° apart) and 2 Sr at 3.31 and 3.54 Å", "Se2": "2 As at 2.67 Å (98° apart) and 3 Sr (1 at 3.09 and 2 at 3.17 Å)", "Se3": "1 Ga at 2.45 Å, 2 As at 2.83 Å and 3 Sr (2 at 3.38 and 1 at 3.44 Å)", "Se4": "1 As at 2.44 Å and 4 Sr at 3.16 Å", "Se5": "1 Ga at 2.37 Å and 4 Sr (2 at 3.08 and 2 at 3.13 Å)"}, "shortest_distances_of_other_pairs_Å": {"Sr–As": 3.9, "Sr–Ga": 3.91}, "lowest_mixture_of_other_formulas": [{"formula": "SrGa2Se4", "space_group": "Fddd", "share_of_atoms": 0.389, "formation_energy_eV_per_atom": -1.235, "structure_is_from": "OQMD"}, {"formula": "SrSe", "space_group": "Fm-3m", "share_of_atoms": 0.333, "formation_energy_eV_per_atom": -2.388, "structure_is_from": "the Materials Project"}, {"formula": "As2Se3", "space_group": "P2_1/c", "share_of_atoms": 0.278, "formation_energy_eV_per_atom": -0.137, "structure_is_from": "the Materials Project"}], "energy_above_that_mixture_meV_per_atom": 16}, "structure": {"cell": {"a": 4.032, "b": 18.259, "c": 12.515}, "sites": [["Sr", "4a", 0, 0.1116, 0], ["Sr", "4a", 0, 0.1283, 0.378], ["Ga", "4a", 0, 0.4358, 0.2418], ["As", "4a", 0, 0.2183, 0.661], ["Se", "4a", 0, 0.0453, 0.6333], ["Se", "4a", 0, 0.2804, 0.0209], ["Se", "4a", 0, 0.3115, 0.3142], ["Se", "4a", 0, 0.3507, 0.6861], ["Se", "4a", 0, 0.4981, 0.905]], "relaxed_in": "r²SCAN+rVV10", "before_relaxation": {"source": "a calculated one from the Alexandria database", "space_group": "Cmc2_1", "cell": {"a": 4.078, "b": 18.55, "c": 12.65}, "sites": [["Sr", "4a", 0, 0.112, 0], ["Sr", "4a", 0, 0.1271, 0.3761], ["Ga", "4a", 0, 0.4348, 0.239], ["As", "4a", 0, 0.2178, 0.6584], ["Se", "4a", 0, 0.047, 0.6293], ["Se", "4a", 0, 0.2796, 0.0171], ["Se", "4a", 0, 0.3106, 0.3099], ["Se", "4a", 0, 0.3504, 0.6847], ["Se", "4a", 0, 0.4994, 0.9028]]}}, "notes_on_the_results": {"notes": ["Through its 8 Se, Sr1 shares faces with 3 Sr, edges with 3 Sr, 2 Ga and 3 As, and corners with 4 Sr, 2 Ga and 2 As. Through its 8 Se, Sr2 shares faces with 3 Sr, edges with 3 Sr and 3 As, and corners with 4 Sr, 5 Ga and 2 As. Through its 4 Se, Ga shares edges with 2 Sr, and corners with 7 Sr, 2 Ga (Ga–Se–Ga 110°) and 2 As. Through its 5 Se, As shares edges with 6 Sr and 2 As, and corners with 4 Sr and 2 Ga.", "The formation energy is relative to fcc Sr (ferromagnetic in r²SCAN+rVV10, unlike the real metal; the moments lower that metal by about 8 meV per Sr atom), α-Ga, grey As and trigonal Se.", "No moments survive from a start with parallel spins.", "The band gap is indirect, from a point near k = (0.24, 1, 0) to Γ. The least direct gap lies at Γ. Here k is in the reciprocal axes of the conventional cell."], "on_the_method": {"known_error": "On compounds with a large volume per atom in our tests, it missed measured formation enthalpies by 0.06 eV per atom and volumes by 1.7% on average. Its competing phases and elements may have used any of our builds. Put on one zero, their energies agreed within 0.13 meV per atom in nine of ten, but about one magnetic run in fifty ended in another state."}}, "run_times": {"relaxation_and_ground_state": ["The learned potential PET-MAD, first guess at the structure, which DFT may not use (18 atoms): 9 s on 4 vCPUs (AMD EPYC).", "r²SCAN+rVV10 single point (18 atoms, 20 k-points, spin-polarised): 34 s on 4 vCPUs (AMD EPYC).", "r²SCAN+rVV10 single point (18 atoms, 80 k-points): 19 s on 16 vCPUs (AMD EPYC).", "r²SCAN+rVV10 relaxation (18 atoms, 20 k-points, 7 steps): 20 s on 16 vCPUs (AMD EPYC).", "r²SCAN+rVV10 single point with band energies, 2 runs (18 atoms, 20 k-points): 14 s (bands at 18 k-points) and 21 s (bands at 48 k-points) on 16 vCPUs (AMD EPYC).", "Together these used 23 vCPU-minutes."]}}